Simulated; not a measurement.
{"material": "amorphous Si₆₄Ca₂₆B₁₀ oxynitride with 39% N", "family": "silicate glasses and oxynitrides", "design": {"base": "Si", "second": "B", "second_percent": 10, "third": "Ca", "third_percent": 26, "fourth": null, "fourth_percent": 0, "nitrogen": 39}, "nominal_atomic_percent": {"B": 4.14, "Ca": 10.77, "N": 22.85, "O": 35.73, "Si": 26.51}, "method": "The learned potential PET-MAD-S 1.6 cooled 6 melts of about 98 atoms (starting temperature 3800 to 4400 K) at 100 to 120 K/ps, with its pressure corrected to DFT's, to 45% of their starting temperature, and then to 300 K in a few ps. r²SCAN+rVV10 then relaxed each glass's atoms and volume at 0 K. Springs kept the hot anions from pairing. So fast a quench leaves more disorder than a real glass has, and the composition may really crystallise or unmix. VASP then calculated the cells in r²SCAN+rVV10 at one k-point, without spin. A cell counts as relaxed if no force is over 0.15 eV/Å. A learned potential proposes how the ions follow a strain or a field, and directions in which it slides are pinned. That can leave one cell's modulus a fifth too high. The moduli are Voigt's averages, an upper bound. Neighbours are counted within 1.32 times the cation's usual distance to its three nearest anions, and their means are over the cations. The mean bond length averages each kind of bond's median. The formation energy is from the elements' crystals and molecules, whose runs had their own cutoff and k-meshes, with no correction. The electrons' responses are plain r²SCAN's. The spectrum is of independent electrons on a finer mesh, with the empty bands raised by HSE06's shift. Tauc's line is fitted where α is 30,000 to 200,000 per cm, and no gap is given where it ends well below the cells' lowest transitions. The index is at 633 nm, from ε∞ in a finite field, with that spectrum's dispersion.", "check_against_measurements": {"summary": "Against measurements on dense films and bulk glasses of oxides and oxynitrides, this method's mean error, and its root-mean-square error in a change, were: density 1% low and 5% (45 cases); Young's modulus 18% low and 21% (29 cases); index 1% high and 3% (34 cases); dielectric constant κ 3% low and 37% (76 cases); Tauc gap 13% low and 23% (31 cases, and 1 with no value). Over amorphous materials of all sorts, they were 1% high and 2% for 50 bond lengths, and 1% high and 13% for 53 coordination numbers. No formation energy or thermal conductivity was compared.", "properties": {"density": {"bar": "met", "least_change_taken_as_resolved": "12%"}, "Young's modulus": {"bar": "missed, with an error in a change of 21% (23% among films), against a bar of 11% and 64% for predicting no change", "least_change_taken_as_resolved": "26%"}, "refractive index": {"bar": "missed, with an error in a change of 4.1% among films, against a bar of 3.5% and 19% for predicting no change", "least_change_taken_as_resolved": "7%"}, "dielectric constant κ": {"bar": "missed, with an error in a change of 37% (45% among films), against a bar of 15% and 90% for predicting no change", "least_change_taken_as_resolved": "45%"}, "Tauc gap": {"bar": "missed, with an error in a change of 23%, against a bar of 9% and 39% for predicting no change", "least_change_taken_as_resolved": "26%"}, "mean bond length": {"bar": "missed, with an error in a change of 2.7% among films, against a bar of 2% and 22% for predicting no change", "least_change_taken_as_resolved": "4%"}, "mean coordination number": {"bar": "missed, with an error in a change of 13% (15% among films), against a bar of 10% and 69% for predicting no change", "least_change_taken_as_resolved": "17%"}}}, "density_g_per_cm3": {"mean": 2.797, "standard_error": 0.034, "cells": 6}, "youngs_modulus_gpa": {"mean": 112.907, "standard_error": 6.198, "cells": 6}, "refractive_index": {"mean": 1.764, "standard_error": 0.014, "cells": 4}, "static_dielectric_constant": {"mean": 8.286, "standard_error": 0.253, "cells": 4}, "tauc_gap_ev": {"mean": 5.192, "standard_error": 0.13, "cells": 4}, "mean_coordination": {"mean": 4.453, "standard_error": 0.03, "cells": 6}, "mean_bond_length_angstrom": {"mean": 1.929, "standard_error": 0.008, "cells": 6}, "formation_energy_ev_per_atom": {"mean": -2.283, "standard_error": 0.007, "cells": 6}, "reuss_lower_bound_on_youngs_modulus_gpa": 106.219, "neighbours": {"B": {"N": {"number": 1.667, "median_distance_angstrom": 1.468}, "O": {"number": 1.375, "median_distance_angstrom": 1.397}}, "Ca": {"N": {"number": 2.127, "median_distance_angstrom": 2.485}, "O": {"number": 3.952, "median_distance_angstrom": 2.403}}, "N": {"B": {"number": 0.299, "median_distance_angstrom": 1.468}, "Ca": {"number": 1.0, "median_distance_angstrom": 2.485}, "Si": {"number": 2.201, "median_distance_angstrom": 1.718}}, "O": {"B": {"number": 0.157, "median_distance_angstrom": 1.397}, "Ca": {"number": 1.186, "median_distance_angstrom": 2.403}, "Si": {"number": 1.576, "median_distance_angstrom": 1.644}}, "Si": {"N": {"number": 1.891, "median_distance_angstrom": 1.718}, "O": {"number": 2.122, "median_distance_angstrom": 1.644}}}, "spectrum": {"note": "Near and below the gap it includes the defect states that so fast a quench leaves.", "photon_energy_ev": [4.2, 4.7, 5.2, 5.7, 6.2, 6.7, 7.2, 7.7, 8.2], "epsilon_2": [0.0, 0.017, 0.065, 0.149, 0.389, 0.752, 1.199, 1.709, 2.122]}, "notes_on_the_results": {"remarks": ["HSE06's highest filled and lowest empty levels at Γ, which may be a defect's, lie 4.68, 4.36, 4.15, 4.68 eV apart in the cells. It puts the six levels on each side of the gap 1.01 eV further apart, on average, than r²SCAN does.", "Tauc's line is fitted to the cells' mean r²SCAN spectrum of independent electrons, raised by that much, where α is 30,000 to 200,000 cm⁻¹. α first reaches 10,000 cm⁻¹ at 5.35 eV and 100,000 cm⁻¹ at 6.60 eV.", "The cells' own indices are 1.727, 1.797, 1.762, 1.768, and those cells' mean density is 2.785 g/cm³."]}, "run_times": ["melt and quench on the learned potential PET-MAD-S 1.6 (with VASP's single points, to correct its pressure), 6 runs (96 to 104 atoms): 6,966 to 10,180 s each on 4 vCPUs (AMD EPYC).", "r²SCAN+rVV10 relaxation in VASP, 6 runs (96 to 104 atoms): 192 to 731 s each on 16 vCPUs (AMD EPYC, Intel Xeon).", "r²SCAN response to a field in VASP, 4 runs (96 to 97 atoms): 684 to 1,124 s each on 16 vCPUs (AMD EPYC, Intel Xeon).", "r²SCAN+rVV10 force constants in VASP, 4 runs (96 to 97 atoms): 311 to 598 s each on 16 vCPUs (AMD EPYC).", "r²SCAN+rVV10 elastic constants in VASP, 6 runs (96 to 104 atoms): 444 to 1,217 s each on 16 vCPUs (AMD EPYC, Intel Xeon).", "HSE06 levels in VASP, 4 runs (96 to 97 atoms): 87 to 188 s each on 16 vCPUs (AMD EPYC).", "r²SCAN optical spectrum in VASP, 4 runs (96 to 97 atoms): 452 to 714 s each on 16 vCPUs (AMD EPYC, Intel Xeon)."]}